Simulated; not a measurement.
{"formula": "C2H4AgN3S2", "space_group": "P2_1/c", "property": "spin–orbit splittings at the band edges", "method": {"name": "r²SCAN with spin–orbit coupling", "program": "dft", "known_error": "In our tests on 11 semiconductors with no atom heavier than tellurium, r²SCAN's split-off energies were typically 5% under the measured ones (in Carrier and Wei, arXiv:cond-mat/0403409), while its gaps are usually too narrow, and its spin splittings have had only one test against measurement (Sakano et al., arXiv:1205.3005)."}, "notes": ["The bands, and so the gap, were made self-consistent with spin–orbit coupling, with no atom moved.", "The crystal has an inversion, which with time reversal keeps every level twofold, so no band's spins are split.", "The remaining notes are on the crystal's structure and ground state.", "r²SCAN+rVV10 puts Cu's and Ag's filled d levels too high, so such a compound's gap is typically 0.6 to 1.1 eV too narrow, and can close."], "values": {"r²SCAN_gap_without_the_coupling_eV": 2.93, "r²SCAN_gap_with_the_coupling_eV": 2.91, "valence_top_at": "Γ", "conduction_bottom_at": "Γ", "valence_spin_splitting_meV": 0, "valence_spin_splitting_coefficient_α_eV_Å": 0, "conduction_spin_splitting_meV": 0, "conduction_spin_splitting_coefficient_α_eV_Å": 0}, "structure": {"cell": {"a": 4.264, "b": 16.613, "c": 9.066, "beta": 110.54}, "sites": [["Ag", "4e", 0.2259, 0.0691, 0.0201], ["C", "4e", 0.1044, 0.6676, 0.2187], ["C", "4e", 0.4257, 0.605, 0.7961], ["N", "4e", 0.1253, 0.2237, 0.339], ["N", "4e", 0.1999, 0.6231, 0.1203], ["N", "4e", 0.3962, 0.161, 0.6716], ["H", "4e", 0.079, 0.6288, 0.0026], ["H", "4e", 0.2041, 0.2411, 0.7669], ["H", "4e", 0.2457, 0.2282, 0.4571], ["H", "4e", 0.3664, 0.5779, 0.1615], ["S", "4e", 0.177, 0.526, 0.7575], ["S", "4e", 0.2705, 0.6543, 0.421]], "relaxed_in": "r²SCAN+rVV10", "starting_structure": "a measured one from the Crystallography Open Database"}, "ground_state": {"method": "r²SCAN+rVV10", "program": "dft", "energy_above_hull_meV_per_atom": 89, "magnetic_order": "none"}, "notes_on_the_results": {"notes": ["Without the coupling, neither edge is a threefold level that lies clear of the other bands, so no split-off energy is given."]}, "run_times": {"this_property": ["r²SCAN single point (48 atoms, 16 k-points): 13 s on 4 vCPUs (AMD EPYC 9R45).", "r²SCAN single point (48 atoms, 72 k-points): 5 s on one H100 GPU.", "r²SCAN single point with band energies, 2 runs (48 atoms, 16 k-points): 6 s (bands at 5 k-points) and 16 s (bands at 54 k-points) on 16 vCPUs (AMD EPYC).", "r²SCAN+SOC single point with band energies (48 atoms, 16 k-points, with a search for the band edges over many further k-points): 25 s on 16 vCPUs (AMD EPYC).", "Together these used 13 vCPU-minutes and 5 s of an H100."]}}